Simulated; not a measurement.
{"formula": "RbSF5", "space_group": "Pnma", "property": "dielectric response", "method": {"name": "r²SCAN perturbation theory, at 0 K", "program": "dft", "known_error": "In our tests against measurements, in r²SCAN, electronic permittivities of main-group and closed-shell compounds were typically 4% too high (65 crystals), and static ones under 20 were 4% off (85, mostly measured at room temperature)."}, "notes": ["The indices and the reflectance, at normal incidence, hold well below the gap and above the vibrations, and the polarisability is by Clausius and Mossotti's relation. A single permittivity is a mean over directions, and the single index and the reflectance follow from the mean electronic permittivity. The principal indices are listed lowest first, and the birefringence is their spread.", "Tensors have x along a and y in the plane of a and b, and a Born tensor is that of the atom at its site's listed position, with a row for each direction of the field. An element's sites are numbered in the structure's order.", "The listed frequencies are harmonic, at Γ and transverse, with each degenerate set given once. Stability away from Γ wasn't calculated.", "The remaining notes are on the crystal's structure and ground state.", "The gap of a halide in r²SCAN is typically 25 to 35% too narrow, by our tests."], "structure": {"cell": {"a": 9.845, "b": 6.105, "c": 7.652}, "sites": [["Rb", "4c", 0.1581, 0.25, 0.1515], ["S", "4c", 0.0951, 0.25, 0.651], ["F", "4c", 0.2508, 0.25, 0.7138], ["F", "8d", 0.0746, 0.0447, 0.8123], ["F", "8d", 0.1469, 0.0508, 0.5029]], "relaxed_in": "r²SCAN", "starting_structure": "a measured one from the Crystallography Open Database"}, "values": {"static_permittivity": 6.57, "electronic_permittivity": 2.07, "ionic_permittivity": 4.5, "refractive_index": 1.44, "principal_refractive_indices": [1.379, 1.467, 1.473], "birefringence": 0.094, "reflectance_below_the_gap": 0.033, "electronic_polarisability_Å3_per_formula_unit": 7.24, "static_permittivity_tensor": [[4.42, 0, 0], [0, 8.11, 0], [0, 0, 7.19]], "electronic_permittivity_tensor": [[1.9, 0, 0], [0, 2.17, 0], [0, 0, 2.15]], "born_charges_e": [{"site": "Rb", "mean": 1.25, "tensor": [[1.19, 0, -0.07], [0, 1.25, 0], [-0.06, 0, 1.32]]}, {"site": "S", "mean": 3.65, "tensor": [[2.29, 0, -0.53], [0, 4.48, 0], [-0.48, 0, 4.18]]}, {"site": "F1", "mean": -0.74, "tensor": [[-1.14, 0, -0.21], [0, -0.54, 0], [-0.29, 0, -0.56]]}, {"site": "F2", "mean": -1.06, "tensor": [[-0.54, -0.22, 0.17], [-0.07, -1.31, 0.84], [-0.02, 0.76, -1.32]]}, {"site": "F3", "mean": -1.02, "tensor": [[-0.63, 0.28, 0.18], [0.5, -1.28, -0.7], [0.39, -0.71, -1.15]]}], "infrared_active_frequencies_cm-1": [31, 41, 44, 76, 81, 84, 88, 93, 102, 104, 104, 216, 232, 237, 271, 327, 330, 401, 429, 435, 437, 453, 462, 496, 501, 526, 549, 589, 754, 775], "permittivity_that_each_adds": [0.17, 0.16, 0.0, 0.21, 0.06, 0.67, 0.46, 0.7, 0.21, 0.25, 0.01, 0.26, 0.06, 0.01, 0.0, 0.01, 0.0, 0.06, 0.05, 0.0, 0.3, 0.16, 0.0, 0.01, 0.0, 0.29, 0.33, 0.02, 0.05, 0.0], "other_optical_frequencies_cm-1": [36, 39, 48, 51, 53, 55, 56, 64, 66, 66, 68, 72, 78, 81, 90, 94, 99, 108, 114, 114, 115, 124, 228, 228, 230, 239, 241, 269, 273, 276, 328, 331, 394, 399, 407, 428, 442, 444, 457, 460, 461, 461, 496, 499, 544, 553, 564, 591, 606, 757, 783], "highest_polar_longitudinal_frequency_cm-1": 785}, "ground_state": {"method": "r²SCAN", "program": "dft", "energy_above_hull_meV_per_atom": 0, "magnetic_order": "none"}, "notes_on_the_results": {"notes": ["Of the 4.50 that the ions add to the mean permittivity, 0.70 comes from the vibration at 93 cm⁻¹ (kinetic energy 47% F, 40% Rb and 13% S), 0.67 from that at 84 cm⁻¹ (57% F and 40% Rb) and 0.46 from that at 88 cm⁻¹ (53% Rb, 34% F and 12% S). The lowest vibration that adds 0.1 or more is at 31 cm⁻¹ (55% Rb, 32% F and 13% S), and adds 0.17. The polar vibrations' mean frequency, weighted by what each adds and taken over inverse squares, is 87 cm⁻¹.", "The lowest optical vibration's kinetic energy is 55% Rb, 32% F and 13% S, and the highest one's 52% F and 48% S.", "The structure's symmetry forbids piezoelectricity."]}, "run_times": {"this_property": ["r²SCAN DFPT Γ-point phonons, permittivity and Born charges with their ground state (28 atoms, 24 k-points, further k-points of its own for the field's response): 58 s on 16 vCPUs (Intel Xeon)."]}}